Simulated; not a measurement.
{"formula": "K2SnTe3", "space_group": "Cmce", "property": "band gap", "method": {"name": "HSE06, without phonons or spin–orbit coupling, but for the values that name the coupling", "program": "dft", "known_error": "In our tests on 150 semiconductors to which it gave 1 to 4 eV, HSE06 missed the measured gap by 0.3 eV on average, and was up to about 1 eV too narrow in ionic ones."}, "notes": ["HSE06's band edges were sought on its k-mesh, at points where the ground state's bands lie at or near their edges, and where its own levels pointed to a narrower gap. So a place that symmetry doesn't fix is usually taken from those bands, and is only rough.", "The change that spin–orbit coupling makes to the gap is from HSE06 made self-consistent with it.", "HSE06's band edges weren't searched for again with the coupling, so its gap with that may really be narrower.", "In our tests on 16 gaps under 4 eV, HSE06 with the coupling was 0.2 eV narrower than measured on average, and it can be 1 eV narrower in an ionic crystal.", "Coordinates of k are in the reciprocal axes of the conventional cell."], "caution": "The crystal's structure or ground state is in some doubt; see the notes after the results.", "structure": {"cell": {"a": 23.043, "b": 8.608, "c": 8.645}, "sites": [["K", "8d", 0.0775, 0, 0], ["K", "8d", 0.2338, 0, 0], ["Sn", "8d", 0.415, 0, 0], ["Te", "8f", 0, 0.1689, 0.3308], ["Te", "16g", 0.1506, 0.1877, 0.6875]], "relaxed_in": "r²SCAN+rVV10", "starting_structure": "a measured one from the Crystallography Open Database"}, "values": {"band_gap_eV": 1.64, "gap_type": "indirect, but nearly direct", "valence_top_at": "near k = (1, 0.11, 0.12)", "conduction_bottom_at": "zone-boundary point k = (1, 0, 0)", "least_direct_gap_eV": 1.65, "least_direct_gap_at": "zone-boundary point k = (1, 0, 0)", "band_gap_with_spin_orbit_eV": 1.47, "gap_type_with_spin_orbit": "direct, or nearly so", "least_direct_gap_with_spin_orbit_eV": 1.47}, "ground_state": {"method": "r²SCAN+rVV10", "program": "dft", "energy_above_hull_meV_per_atom": 0, "band_gap_eV": 1.2, "band_gap_with_spin_orbit_eV": 1.05, "magnetic_order": "none"}, "notes_on_the_results": {"notes": ["At their nearest, the two edges' k-points lie 0.12 Å⁻¹ apart.", "The remaining notes are on the crystal's structure and ground state.", "An estimate puts this formula's other structure higher. It rests on a stored DFT result in the DFT code's r²SCAN, shifted by a fit to the scale of the DFT code's r²SCAN+rVV10. Only the shift depends on a structure that a learned potential relaxed.", "The ground state's band edges weren't searched for again with spin–orbit coupling, so its gap with that may be too wide."]}, "run_times": {"this_property": ["HSE06 single point with band energies, 2 runs (24 atoms): 20 s (6 k-points, bands at 2 k-points) and 44 s (15 k-points, bands at 7 k-points) on 32 vCPUs (AMD EPYC).", "HSE06+SOC single point with band energies (24 atoms, 6 k-points, bands at 2 k-points): 2.6 min on 32 vCPUs (AMD EPYC).", "Together these used 2.0 vCPU-hours."]}}